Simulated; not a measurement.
{"formula": "YVO4", "space_group": "Cmcm", "property": "surface energy and band edges", "of": {"face": "(0 0 1)", "termination": "half a plane of Y, with O at 0.42 Å beneath it as cut"}, "method": {"name": "r²SCAN on a slab, with HSE06 for the band edges that are marked so", "program": "dft", "known_error": "In our tests on ten faces, ionisation energies were on average 0.4 eV off in HSE06 and 0.8 in r²SCAN, and up to 1.1 and 1.7 too low (MgO), and seven faces' affinities 0.3 and 0.4 eV off on average, and up to 0.9 and 1.2; the surface energy is untested."}, "notes": ["The cut leaves half of one plane on each side, and a face that ends in a whole plane can have very different values.", "The cut breaks 12.0 Y–O (2.25 to 2.29 Å) bonds per nm², for the two new faces together.", "The slab is bare and stoichiometric. A learned potential (PET-OMat) chose its cut and starting positions, from which r²SCAN relaxed it, with its middle held. A reconstruction may have been missed.", "The remaining notes are on the crystal's structure and ground state.", "In our tests on thirteen oxides of pentavalent V, the gap in r²SCAN was from 13% narrower than the measured one to 30% wider, and more often wider."], "caution": "Some of these results are doubtful; see the notes after them.", "values": {"surface_energy_J_per_m2": 1.01, "ionisation_energy_eV": 6.19, "electron_affinity_eV": 2.5, "ionisation_energy_hse06_eV": 6.92, "electron_affinity_hse06_eV": 2.04, "gap_at_face_eV": 3.7, "tensile_surface_stress_averaged_over_directions_N_per_m": -0.3, "outer_atoms_move_out_from_slab_middle_A": {"Y": -0.36}}, "structure": {"cell": {"a": 5.781, "b": 8.639, "c": 7.165}, "sites": [["Y", "4a", 0, 0, 0], ["V", "4c", 0, 0.3648, 0.25], ["O", "8f", 0, 0.2555, 0.0582], ["O", "8g", 0.2452, 0.9757, 0.25]], "relaxed_in": "r²SCAN", "starting_structure": "a calculated one from the Open Quantum Materials Database", "slab": {"atoms": 72, "thickness_A": 21.5, "surface_cell": {"a": 5.2, "b": 9.69, "gamma": 97.3}}}, "ground_state": {"method": "r²SCAN", "program": "dft", "energy_above_hull_meV_per_atom": 97, "magnetic_order": "none"}, "notes_on_the_results": {"notes": ["Relaxing moves O atoms by up to 1.2 Å, so the values are of a face that has rearranged, and may no longer end as it was cut.", "The remaining notes are on the crystal's structure and ground state.", "The crystal lies 97 meV per atom above another structure of this formula, a measured one (COD 9009764) in space group I4_1/amd."]}, "run_times": {"this_property": ["The learned potential PET-OMat, first guess at the structure, which DFT may not use (12 atoms): 8 s on 4 vCPUs (Intel Xeon).", "The learned potential PET-OMat, screening and relaxations of candidate slabs, 3 runs (at most 128 atoms): from 1.8 min (1 face) to 10 min (13 faces) on 16 vCPUs (AMD EPYC), summing to 15 min.", "r²SCAN relaxation in a fixed cell, 7 runs (cell with vacuum): from 14 s (36 atoms, 9 k-points, 5 steps) to 36 s (72 atoms, 8 k-points, 6 steps) on 16 vCPUs (AMD EPYC), summing to 2.9 min.", "r²SCAN single point, 8 runs (cell with vacuum): from 7 s (48 atoms, 6 k-points) to 56 s (72 atoms, 8 k-points) on 16 vCPUs, summing to 2.5 min.", "r²SCAN single point, 5 runs: from 9 s (12 atoms, 72 k-points) to 48 s (36 atoms, 6 k-points, cell with vacuum) on 4 vCPUs (Intel Xeon), summing to 2.0 min.", "r²SCAN single point with band energies, 3 runs (cell with vacuum): from 37 s (72 atoms, 8 k-points, bands at 22 k-points) to 50 s (60 atoms, 12 k-points, bands at 29 k-points) on 16 vCPUs (AMD EPYC), summing to 2.2 min.", "r²SCAN single point with band energies, 2 runs (12 atoms, bands at 1 k-point): 7 s (32 k-points) and 7 s (48 k-points) on 4 vCPUs (Intel Xeon).", "HSE06 single point with band energies (12 atoms, 32 k-points, bands at 1 k-point): 12 s on 16 vCPUs (AMD EPYC).", "HSE06 single point, 3 runs (cell with vacuum): from 37 s (36 atoms, 6 k-points) to 64 s (48 atoms, 6 k-points) on 16 vCPUs (AMD EPYC), summing to 2.3 min.", "Together these used 7.0 vCPU-hours.", "These runs were for 4 cuts of its faces together."]}}